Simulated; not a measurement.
{"series": "Crystals in Fm-3m with 1 In, 2 Ni and 1 X in the primitive cell: Hall coefficients", "what_changes": "the element X, and at times its site or the structure's type", "about": "These values are gathered from the members' own records, and the series may have further members that aren't given here. A pair of members is compared in the methods that have both. The methods disagree on it if two put it in opposite orders, each by more than any stated margin, and it's otherwise too close to tell if one is within that margin. Signs are counted likewise. A percentage is null where the mean size is within the margin. Agreement between methods doesn't show that they're right.", "quantities": [{"quantity": "the mean weak-field Hall coefficient at 295 K, for equal mean free paths, in 1e-10 m³/C", "methods_and_checks": ["Plane-wave PAW DFT, on perfect crystals at zero pressure, some of which may really be disordered, or stable only at another pressure or temperature. The main method is r²SCAN. Every method takes the main one's 0 K lattice. The transport is semiclassical, and the scattering isn't calculated: all states are assumed to have equal paths. The mean is a third of the Hall tensor's trace, and is negative for electrons. Our Hall coefficients missed their lab check, which was fixed beforehand for equal paths. In 15 nonmagnetic compounds at room temperature, two of them silicides and none an aluminide, the main method's differed from the measured ones by a median 59%, with one sign wrong, and 5 of 14 elements' signs were wrong too. For equal times the compounds' differed by 57%, with no sign wrong. With the phonons' own scattering they differed by 39%, with no sign wrong, in the 14 that gave a value. Most of the measurements are of films or were read off figures, and three doubtful ones were left out. Other studies of three of our worst misses, which we looked for only afterwards, differ from those used by up to tenfold and lie nearer to ours, so these figures may overstate our errors up to twofold."], "members": [{"member": "MgNi2In (Fm-3m)", "note": "In HSE06 the program warned of a possible lower state, with a gap or unpaired spins, though true metals can get that warning too. None was searched for. The mean Hall coefficient's sign depends on the scattering: r²SCAN's for equal paths is the opposite of that for the phonons' own scattering in PBEsol and RPBE, and so may be wrong. In r²SCAN its bands' parts of the mean Hall coefficient for equal paths nearly cancel, so unequal scattering could change even its sign.", "r²SCAN": 0.095, "PBEsol": 0.077, "LAK": 0.122, "HSE06": 0.08, "r²SCAN with spin–orbit coupling": 0.085}, {"member": "ScNi2In (Fm-3m)", "note": "In HSE06 the program warned of a possible lower state, with a gap or unpaired spins, though true metals can get that warning too. None was searched for.", "r²SCAN": 1.02, "PBEsol": 0.979, "LAK": 1.13, "HSE06": 0.881, "r²SCAN with spin–orbit coupling": 1.02}, {"member": "Ni2TiIn (Fm-3m)", "note": "In HSE06 the program warned of a possible lower state, with a gap or unpaired spins, though true metals can get that warning too. None was searched for. Its lattice has imaginary harmonic phonons at 295 K in r²SCAN, PBEsol and RPBE, of up to 2i meV. Whether the real crystal keeps this structure wasn't calculated. The mean Hall coefficient's sign depends on the scattering: r²SCAN's for equal paths is the opposite of that for equal times, and so may be wrong. In r²SCAN its bands' parts of the mean Hall coefficient for equal paths nearly cancel, so unequal scattering could change even its sign.", "r²SCAN": -0.021, "PBEsol": 0.048, "LAK": -0.038, "HSE06": 0.025, "r²SCAN with spin–orbit coupling": -0.023}, {"member": "Ni2ZrIn (Fm-3m)", "note": "In HSE06 the program warned of a possible lower state, with a gap or unpaired spins, though true metals can get that warning too. None was searched for. The mean Hall coefficient's sign depends on the scattering: r²SCAN's for equal paths is the opposite of that for the phonons' own scattering in r²SCAN, PBEsol and RPBE, and so may be wrong. In r²SCAN its bands' parts of the mean Hall coefficient for equal paths nearly cancel, so unequal scattering could change even its sign.", "r²SCAN": 0.002, "PBEsol": 0.049, "LAK": -0.042, "HSE06": 0.218, "r²SCAN with spin–orbit coupling": -0.003}], "agreement": {"margin": 0.05, "all methods": {"on_each_member's_sign": {"agree": 2, "disagree": 0, "too_close_to_tell": 2}, "on_each_pair's_order": {"agree": 3, "disagree": 1, "too_close_to_tell": 2}}, "PBEsol against r²SCAN": {"on_each_member's_sign": {"agree": 2, "disagree": 0, "too_close_to_tell": 2}, "on_each_pair's_order": {"agree": 3, "disagree": 0, "too_close_to_tell": 3}, "mean_difference": 0.0142, "mean_absolute_difference_as_percent_of_the_mean_size": 15.4, "mean_absolute_difference_in_changes_between_members_as_percent_of_their_mean_size": 12.3}, "LAK against r²SCAN": {"on_each_member's_sign": {"agree": 2, "disagree": 0, "too_close_to_tell": 2}, "on_each_pair's_order": {"agree": 5, "disagree": 0, "too_close_to_tell": 1}, "mean_difference": 0.019, "mean_absolute_difference_as_percent_of_the_mean_size": 17.4, "mean_absolute_difference_in_changes_between_members_as_percent_of_their_mean_size": 15.7}, "HSE06 against r²SCAN": {"on_each_member's_sign": {"agree": 2, "disagree": 0, "too_close_to_tell": 2}, "on_each_pair's_order": {"agree": 4, "disagree": 1, "too_close_to_tell": 1}, "mean_difference": 0.027, "mean_absolute_difference_as_percent_of_the_mean_size": 36.6, "mean_absolute_difference_in_changes_between_members_as_percent_of_their_mean_size": 35.0}, "r²SCAN with spin–orbit coupling against r²SCAN": {"on_each_member's_sign": {"agree": 2, "disagree": 0, "too_close_to_tell": 2}, "on_each_pair's_order": {"agree": 5, "disagree": 0, "too_close_to_tell": 1}, "mean_difference": -0.00425, "mean_absolute_difference_as_percent_of_the_mean_size": 1.5, "mean_absolute_difference_in_changes_between_members_as_percent_of_their_mean_size": 1.0}}}, {"quantity": "the mean weak-field Hall coefficient at 295 K, for equal relaxation times, in 1e-10 m³/C", "methods_and_checks": ["Plane-wave PAW DFT, on perfect crystals at zero pressure, some of which may really be disordered, or stable only at another pressure or temperature. The main method is r²SCAN. Every method takes the main one's 0 K lattice. The transport is semiclassical, and the scattering isn't calculated: all states are assumed to have equal times. The mean is a third of the Hall tensor's trace, and is negative for electrons. Our Hall coefficients missed their lab check, which was fixed beforehand for equal paths. In 15 nonmagnetic compounds at room temperature, two of them silicides and none an aluminide, the main method's differed from the measured ones by a median 59%, with one sign wrong, and 5 of 14 elements' signs were wrong too. For equal times the compounds' differed by 57%, with no sign wrong. With the phonons' own scattering they differed by 39%, with no sign wrong, in the 14 that gave a value. Most of the measurements are of films or were read off figures, and three doubtful ones were left out. Other studies of three of our worst misses, which we looked for only afterwards, differ from those used by up to tenfold and lie nearer to ours, so these figures may overstate our errors up to twofold."], "members": [{"member": "MgNi2In (Fm-3m)", "note": "In HSE06 the program warned of a possible lower state, with a gap or unpaired spins, though true metals can get that warning too. None was searched for. The mean Hall coefficient's sign depends on the scattering: r²SCAN's for equal paths is the opposite of that for the phonons' own scattering in PBEsol and RPBE, and so may be wrong. In r²SCAN its bands' parts of the mean Hall coefficient for equal paths nearly cancel, so unequal scattering could change even its sign.", "r²SCAN": 0.114, "PBEsol": -0.143, "LAK": 0.432, "HSE06": 0.214, "r²SCAN with spin–orbit coupling": 0.088}, {"member": "ScNi2In (Fm-3m)", "note": "In HSE06 the program warned of a possible lower state, with a gap or unpaired spins, though true metals can get that warning too. None was searched for.", "r²SCAN": 0.608, "PBEsol": 0.512, "LAK": 0.811, "HSE06": 0.38, "r²SCAN with spin–orbit coupling": 0.62}, {"member": "Ni2TiIn (Fm-3m)", "note": "In HSE06 the program warned of a possible lower state, with a gap or unpaired spins, though true metals can get that warning too. None was searched for. Its lattice has imaginary harmonic phonons at 295 K in r²SCAN, PBEsol and RPBE, of up to 2i meV. Whether the real crystal keeps this structure wasn't calculated. The mean Hall coefficient's sign depends on the scattering: r²SCAN's for equal paths is the opposite of that for equal times, and so may be wrong. In r²SCAN its bands' parts of the mean Hall coefficient for equal paths nearly cancel, so unequal scattering could change even its sign.", "r²SCAN": 0.419, "PBEsol": 0.356, "LAK": 0.547, "HSE06": 1.09, "r²SCAN with spin–orbit coupling": 0.412}, {"member": "Ni2ZrIn (Fm-3m)", "note": "In HSE06 the program warned of a possible lower state, with a gap or unpaired spins, though true metals can get that warning too. None was searched for. The mean Hall coefficient's sign depends on the scattering: r²SCAN's for equal paths is the opposite of that for the phonons' own scattering in r²SCAN, PBEsol and RPBE, and so may be wrong. In r²SCAN its bands' parts of the mean Hall coefficient for equal paths nearly cancel, so unequal scattering could change even its sign.", "r²SCAN": 0.102, "PBEsol": 0.082, "LAK": 0.166, "HSE06": 0.64, "r²SCAN with spin–orbit coupling": 0.099}], "agreement": {"margin": 0.05, "all methods": {"on_each_member's_sign": {"agree": 3, "disagree": 1}, "on_each_pair's_order": {"agree": 3, "disagree": 3}}, "PBEsol against r²SCAN": {"on_each_member's_sign": {"agree": 3, "disagree": 1}, "on_each_pair's_order": {"agree": 5, "disagree": 0, "too_close_to_tell": 1}, "mean_difference": -0.109, "mean_absolute_difference_as_percent_of_the_mean_size": 35.1, "mean_absolute_difference_in_changes_between_members_as_percent_of_their_mean_size": 40.8}, "LAK against r²SCAN": {"on_each_member's_sign": {"agree": 4, "disagree": 0}, "on_each_pair's_order": {"agree": 5, "disagree": 0, "too_close_to_tell": 1}, "mean_difference": 0.178, "mean_absolute_difference_as_percent_of_the_mean_size": 57.4, "mean_absolute_difference_in_changes_between_members_as_percent_of_their_mean_size": 45.9}, "HSE06 against r²SCAN": {"on_each_member's_sign": {"agree": 4, "disagree": 0}, "on_each_pair's_order": {"agree": 3, "disagree": 2, "too_close_to_tell": 1}, "mean_difference": 0.27, "mean_absolute_difference_as_percent_of_the_mean_size": 123.7, "mean_absolute_difference_in_changes_between_members_as_percent_of_their_mean_size": 172.0}, "r²SCAN with spin–orbit coupling against r²SCAN": {"on_each_member's_sign": {"agree": 4, "disagree": 0}, "on_each_pair's_order": {"agree": 5, "disagree": 0, "too_close_to_tell": 1}, "mean_difference": -0.006, "mean_absolute_difference_as_percent_of_the_mean_size": 3.9, "mean_absolute_difference_in_changes_between_members_as_percent_of_their_mean_size": 6.5}}}, {"quantity": "the mean weak-field Hall coefficient at 295 K, for the phonons' own scattering, in 1e-10 m³/C", "methods_and_checks": ["Plane-wave PAW DFT, on perfect crystals at zero pressure, some of which may really be disordered, or stable only at another pressure or temperature. The main method is r²SCAN. The linearised Boltzmann equation was solved at 295 K, at each functional's own 0 K lattice and without spin–orbit coupling, with harmonic phonons and their couplings from density-functional perturbation theory. It leaves out thermal expansion, anharmonicity, defects and all other scattering. The mean is a third of the Hall tensor's trace, and is negative for electrons. Our Hall coefficients missed their lab check, which was fixed beforehand for equal paths. In 15 nonmagnetic compounds at room temperature, two of them silicides and none an aluminide, the main method's differed from the measured ones by a median 59%, with one sign wrong, and 5 of 14 elements' signs were wrong too. For equal times the compounds' differed by 57%, with no sign wrong. With the phonons' own scattering they differed by 39%, with no sign wrong, in the 14 that gave a value. Most of the measurements are of films or were read off figures, and three doubtful ones were left out. Other studies of three of our worst misses, which we looked for only afterwards, differ from those used by up to tenfold and lie nearer to ours, so these figures may overstate our errors up to twofold."], "members": [{"member": "MgNi2In (Fm-3m)", "note": "In HSE06 the program warned of a possible lower state, with a gap or unpaired spins, though true metals can get that warning too. None was searched for. In r²SCAN the program puts the Hall tensor's numerical error at over 5%. With the phonons' scattering, the methods disagree on the mean Hall coefficient's sign.", "r²SCAN": 0.106, "PBEsol": -0.233, "RPBE": -0.425}, {"member": "ScNi2In (Fm-3m)", "note": "In HSE06 the program warned of a possible lower state, with a gap or unpaired spins, though true metals can get that warning too. None was searched for.", "r²SCAN": 0.878, "PBEsol": 0.736, "RPBE": 0.687}, {"member": "Ni2TiIn (Fm-3m)", "note": "In HSE06 the program warned of a possible lower state, with a gap or unpaired spins, though true metals can get that warning too. None was searched for. Its lattice has imaginary harmonic phonons at 295 K in r²SCAN, PBEsol and RPBE, of up to 2i meV. Whether the real crystal keeps this structure wasn't calculated. There's no value in r²SCAN, PBEsol and RPBE."}, {"member": "Ni2ZrIn (Fm-3m)", "note": "In HSE06 the program warned of a possible lower state, with a gap or unpaired spins, though true metals can get that warning too. None was searched for.", "r²SCAN": -0.649, "PBEsol": -0.551, "RPBE": -0.373}], "agreement": {"margin": 0.05, "all methods": {"on_each_member's_sign": {"agree": 2, "disagree": 1}, "on_each_pair's_order": {"agree": 2, "disagree": 1}}, "PBEsol against r²SCAN": {"on_each_member's_sign": {"agree": 2, "disagree": 1}, "on_each_pair's_order": {"agree": 3, "disagree": 0}, "mean_difference": -0.128, "mean_absolute_difference_as_percent_of_the_mean_size": 35.5, "mean_absolute_difference_in_changes_between_members_as_percent_of_their_mean_size": 28.6}, "RPBE against r²SCAN": {"on_each_member's_sign": {"agree": 2, "disagree": 1}, "on_each_pair's_order": {"agree": 2, "disagree": 1}, "mean_difference": -0.149, "mean_absolute_difference_as_percent_of_the_mean_size": 61.1, "mean_absolute_difference_in_changes_between_members_as_percent_of_their_mean_size": 52.8}}}, {"quantity": "the transverse magnetoresistance at 295 K, in 10 T and for a path of 10 nm, in %", "methods_and_checks": ["Plane-wave PAW DFT, on perfect crystals at zero pressure, some of which may really be disordered, or stable only at another pressure or temperature. The main method is r²SCAN. Every method takes the main one's 0 K lattice. The transport is semiclassical, and the scattering isn't calculated: all states are assumed to have equal paths. It's a mean over three axes at right angles, and has no lab check."], "members": [{"member": "MgNi2In (Fm-3m)", "note": "In HSE06 the program warned of a possible lower state, with a gap or unpaired spins, though true metals can get that warning too. None was searched for.", "r²SCAN": 1.3, "PBEsol": 1.3, "LAK": 1.2, "HSE06": 1.2, "r²SCAN with spin–orbit coupling": 1.0}, {"member": "ScNi2In (Fm-3m)", "note": "In HSE06 the program warned of a possible lower state, with a gap or unpaired spins, though true metals can get that warning too. None was searched for.", "r²SCAN": 0.82, "PBEsol": 0.85, "LAK": 0.8, "HSE06": 0.81, "r²SCAN with spin–orbit coupling": 0.8}, {"member": "Ni2TiIn (Fm-3m)", "note": "In HSE06 the program warned of a possible lower state, with a gap or unpaired spins, though true metals can get that warning too. None was searched for. Its lattice has imaginary harmonic phonons at 295 K in r²SCAN, PBEsol and RPBE, of up to 2i meV. Whether the real crystal keeps this structure wasn't calculated.", "r²SCAN": 1.3, "PBEsol": 1.4, "LAK": 1.3, "HSE06": 1.6, "r²SCAN with spin–orbit coupling": 1.3}, {"member": "Ni2ZrIn (Fm-3m)", "note": "In HSE06 the program warned of a possible lower state, with a gap or unpaired spins, though true metals can get that warning too. None was searched for.", "r²SCAN": 1.5, "PBEsol": 1.6, "LAK": 1.5, "HSE06": 1.7, "r²SCAN with spin–orbit coupling": 1.5}], "agreement": {"margin": 0.01, "all methods": {"on_each_member's_sign": {"agree": 4, "disagree": 0}, "on_each_pair's_order": {"agree": 5, "disagree": 0, "too_close_to_tell": 1}}, "PBEsol against r²SCAN": {"on_each_member's_sign": {"agree": 4, "disagree": 0}, "on_each_pair's_order": {"agree": 5, "disagree": 0, "too_close_to_tell": 1}, "mean_difference": 0.0575, "mean_absolute_difference_as_percent_of_the_mean_size": 4.7, "mean_absolute_difference_in_changes_between_members_as_percent_of_their_mean_size": 18.1}, "LAK against r²SCAN": {"on_each_member's_sign": {"agree": 4, "disagree": 0}, "on_each_pair's_order": {"agree": 5, "disagree": 0, "too_close_to_tell": 1}, "mean_difference": -0.03, "mean_absolute_difference_as_percent_of_the_mean_size": 2.4, "mean_absolute_difference_in_changes_between_members_as_percent_of_their_mean_size": 15.7}, "HSE06 against r²SCAN": {"on_each_member's_sign": {"agree": 4, "disagree": 0}, "on_each_pair's_order": {"agree": 5, "disagree": 0, "too_close_to_tell": 1}, "mean_difference": 0.0975, "mean_absolute_difference_as_percent_of_the_mean_size": 12.4, "mean_absolute_difference_in_changes_between_members_as_percent_of_their_mean_size": 69.1}, "r²SCAN with spin–orbit coupling against r²SCAN": {"on_each_member's_sign": {"agree": 4, "disagree": 0}, "on_each_pair's_order": {"agree": 5, "disagree": 0, "too_close_to_tell": 1}, "mean_difference": -0.08, "mean_absolute_difference_as_percent_of_the_mean_size": 6.5, "mean_absolute_difference_in_changes_between_members_as_percent_of_their_mean_size": 45.1}}}]}